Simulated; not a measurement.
{"formula": "Tl2SrNpF8", "space_group": "Pmmm", "property": "band gap", "method": {"name": "HSE06, without phonons or spin–orbit coupling", "program": "dft", "known_error": "We have no test on such magnets, and in our tests on four magnetic dioxides of actinides HSE06 missed the measured gap by 0.3 eV on average."}, "notes": ["Spin–orbit coupling, which is left out, splits a partly filled f shell, and may change this gap markedly.", "Coordinates of k are in the reciprocal axes of the conventional cell.", "The remaining notes are on the crystal's structure and ground state.", "A partly filled 5f shell has several states in r²SCAN, and a calculation can end in one that is up to 0.1 eV per atom above the lowest, with another gap and another ranking of the magnetic orders.", "The ground state's moments on neptunium are the spins alone, without the orbital moments that spin–orbit coupling brings. The real moments on neptunium, and their order, may be quite different, or they may vanish.", "r²SCAN puts the filled 5f levels of neptunium too high and the empty ones too low, so the real gap may be much wider than r²SCAN's, as it was by 1.5 to 2 eV in our tests of three dioxides.", "r²SCAN can choose the wrong magnetic order, or give one to a crystal that really has none."], "caution": "The crystal's structure or ground state is in some doubt; see the notes after the results.", "values": {"band_gap_eV": 3.46, "gap_type": "direct", "valence_top_at": "zone-boundary point k = (0.5, 0.5, 0)", "conduction_bottom_at": "zone-boundary point k = (0.5, 0.5, 0)", "least_direct_gap_eV": 3.46, "band_gap_with_spin_orbit_eV": null}, "structure": {"cell": {"a": 4.002, "b": 6.617, "c": 8.115}, "sites": [["Tl", "2q", 0, 0, 0.2383], ["Sr", "1f", 0.5, 0.5, 0], ["Np", "1h", 0.5, 0.5, 0.5], ["F", "2m", 0, 0.2788, 0], ["F", "2n", 0, 0.3149, 0.5], ["F", "4v", 0.5, 0.3031, 0.279]], "relaxed_in": "r²SCAN", "starting_structure": "a calculated one from the Alexandria database"}, "ground_state": {"method": "r²SCAN", "program": "dft", "energy_above_hull_meV_per_atom": 23, "band_gap_eV": 1.5, "band_gap_with_spin_orbit_eV": 1.44, "magnetic_order": "ferromagnetic", "kind_of_order_is_decided_in_this_method": false}, "notes_on_the_results": {"notes": ["Both edges belong to the majority spin.", "HSE06 with spin–orbit coupling isn't set up here for magnets. The change that the coupling makes in r²SCAN would leave a gap of 3.41 eV, but what it does to this partly filled shell there needn't hold in HSE06.", "The remaining notes are on the crystal's structure and ground state.", "The magnetic order is undecided, since the lowest states are too close to rank with confidence."]}, "run_times": {"this_property": ["HSE06 single point with band energies, 2 runs (12 atoms, 32 k-points, bands at 1 k-point, spin-polarised): 50 to 80 s each on 16 vCPUs (AMD EPYC).", "PBEsol+U single point, 2 runs (12 atoms, 18 k-points, spin-polarised): 7 to 8 s each on 4 vCPUs.", "PBEsol+U search for the lowest filling of the orbitals (12 atoms, 18 k-points, spin-polarised, light settings): 28 s on 4 vCPUs (AMD EPYC).", "Together these used 38 vCPU-minutes."]}}